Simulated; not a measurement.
{"formula": "Ti4Pd3Al2", "space_group": "C2/m", "property": "electric field gradients and quadrupole couplings", "method": {"name": "r²SCAN", "program": "our DFT code", "known_error": "In our tests on 74 crystals, none a known magnet or with a U, 83 quadrupole couplings lay typically 10% from the measured ones, but small ones can be far off, and in four salts with nearly degenerate d orbitals Fe's Mössbauer splittings were mostly 1.6 to 3 times too large."}, "notes": ["The gradients are for atoms at rest. Vzz is the tensor's principal value of largest size. A coupling is the size of eQVzz/h, for the isotope's tabulated quadrupole moment Q (Stone, IAEA, INDC(NDS)-0833, 2021). A site's number counts its element's sites in the structure's order.", "The gradients are those of the magnetic state, whose order, uneven filling of the orbitals or slight distortion can give a site a gradient or an asymmetry that the structure's symmetry forbids. Where it makes a site's atoms differ, the largest is given. An NQR line leaves out the hyperfine field of that order, which would split it.", "The remaining notes are on the crystal's structure and ground state.", "r²SCAN can give a metal moments that are too large, or that the real one lacks, and can choose the wrong order."], "caution": "Some of these results are doubtful; see the notes after them.", "values": {"sites": {"Ti1": {"Vzz_1e21_V_per_m2": 0.95, "asymmetry": 0.77, "isotope": "49Ti", "quadrupole_coupling_size_MHz": 5.69, "highest_NQR_line_MHz": 1.14}, "Ti2": {"Vzz_1e21_V_per_m2": -0.4, "asymmetry": 0.91, "isotope": "49Ti", "quadrupole_coupling_size_MHz": 2.39, "highest_NQR_line_MHz": 0.466}, "Pd1": {"Vzz_1e21_V_per_m2": 7.09, "asymmetry": 0.8, "isotope": "105Pd", "quadrupole_coupling_size_MHz": 113, "highest_NQR_line_MHz": 30.9}, "Pd2": {"Vzz_1e21_V_per_m2": -3.42, "asymmetry": 0.33, "isotope": "105Pd", "quadrupole_coupling_size_MHz": 54.6, "highest_NQR_line_MHz": 16.0}, "Al": {"Vzz_1e21_V_per_m2": -1.65, "asymmetry": 0.57, "Vzz_axis": "at 37° to its shortest bond (to Pd)", "isotope": "27Al", "quadrupole_coupling_size_MHz": 5.86, "highest_NQR_line_MHz": 1.66}}}, "structure": {"cell": {"a": 9.33, "b": 4.152, "c": 8.181, "beta": 118.49}, "sites": [["Ti", "4i", 0.013, 0, 0.3376], ["Ti", "4i", 0.3285, 0, 0.1168], ["Pd", "2a", 0, 0, 0], ["Pd", "4i", 0.3351, 0, 0.451], ["Al", "4i", 0.3283, 0, 0.7738]], "relaxed_in": "r²SCAN", "starting_structure": "a calculated one from the Alexandria database"}, "ground_state": {"method": "r²SCAN", "program": "our DFT code", "energy_above_hull_meV_per_atom": 14, "magnetic_order": "antiferromagnetic"}, "notes_on_the_results": {"notes": ["By Löwdin's projections, Al's p orbital along the axis of Vzz holds 0.97 electrons, and the two across it 0.86 each on average. These counts move charge from anions to cations, so they compare only between sites with like neighbours, and to about 0.03 electron. In our tests an imbalance of under 0.2 electron followed the gradient poorly.", "The gradient at Pd1 and Pd2 is what is left of large parts that cancel. In our repeats of gradients over 0.3 × 10²¹ V/m² that passed our other checks, our DFT code's and VASP's sizes differed by over a quarter at 3 of 36 sites of Pd and 12 of 55 of Pt.", "At Ti1, Ti2, Pd1 and Pd2, a coarser mesh of k-points may change the gradient by up to a quarter, or by 0.04 × 10²¹ V/m² where it is small.", "Where the asymmetry is near 1, Vzz's sign and axis say little."]}, "run_times": {"this_property": ["Our DFT code, r²SCAN single point with electric field gradients, 2 runs (18 atoms, spin-polarised): 66 s (384 k-points) and 2.6 min (750 k-points) on 16 vCPUs.", "Our DFT code, r²SCAN single point (18 atoms, 384 k-points, spin-polarised): 87 s on 16 vCPUs (AMD EPYC).", "Together these used 82 vCPU-minutes."]}}